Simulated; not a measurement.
{"formula": "Ca5Ga2Al", "space_group": "I4/mcm", "property": "orbital make-up of the electronic states", "method": {"name": "r²SCAN, with Löwdin's projections of the states", "program": "our DFT code", "known_error": "In our tests on 61 crystals, our DFT code and VASP agreed within 0.05 eV on a centre and 1 point on a share nine times in ten, but another choice of orbitals often changes a share by 10 to 60% of itself, and typically moves a centre by 0.1 eV, or by 0.3 for an early metal's d and 0.7 for a metal's p."}, "notes": ["Our DFT code projects the states on free atoms' orbitals, made orthogonal by Löwdin's method, and our own script averages over energy, so counts and shares are approximate.", "A shell's centre is the mean energy of the middle 80% of its filled states, over all its element's atoms, and its marks are the means around their 10% and 90% points. Its count includes its share of the bonds, so a formally empty shell has one too.", "Energies are from the Fermi level, and states are counted down to −17 eV. A shell may have gaps between its marks, so its centre is a mean and needn't be a level. Weight in a distant band can pull a mark far out, and the centre too.", "Densities of states are of both spins, and are converged to about 5%, except beside narrow peaks and in dips. Those at the Fermi level are averaged over about 0.1 eV, so beside a steep edge they take in its tail.", "The rest of the states lies in shells that aren't named, such as most elements' outer s, or in no orbital, as between the atoms. Most metals' empty p shells aren't projected on, so their neighbours' counts and shares take in part of that weight.", "The empty d shell of Ca is projected on for the shares, and not for the counts.", "The d shell of Ca is wide enough to take in part of the neighbours' states, so its weight at the Fermi level can be too high."], "caution": "The crystal's structure or ground state is in some doubt; see the notes after the results.", "structure": {"cell": {"a": 8.008, "c": 14.913}, "sites": [["Ca", "4c", 0, 0, 0], ["Ca", "16l", 0.1789, 0.6789, 0.1416], ["Ga", "8h", 0.3916, 0.8916, 0], ["Al", "4a", 0, 0, 0.25]], "relaxed_in": "r²SCAN", "starting_structure": "a calculated one from the Alexandria database"}, "values": {"filled_shells": {"Ga 4s": {"electrons_per_atom": 1.5, "centre_eV": -5.92, "lower_mark_eV": -7.4, "upper_mark_eV": -2.9}, "Ga 4p": {"electrons_per_atom": 3.2, "centre_eV": -1.38, "lower_mark_eV": -3.9, "upper_mark_eV": -0.3}, "Al 3p": {"electrons_per_atom": 3.6, "centre_eV": -0.91, "lower_mark_eV": -2.2, "upper_mark_eV": -0.2}}, "states_at_the_fermi_level_per_eV_per_atom": 0.54, "mean_states_per_eV_per_atom_in_ranges_from_the_fermi_level": {"−1.5 to 0 eV": 0.72, "−0.3 to 0 eV": 0.68, "0 to 0.3 eV": 0.63, "0 to 1.5 eV": 0.58}, "shares_at_the_fermi_level_percent": {"Ca 3d": 42, "Ga 4p": 35, "Al 3p": 12, "the rest": 10}, "states_at_the_fermi_level_per_eV_per_atom_of_its_element": {"Ca 3d": 0.36, "Ga 4s": 0.007, "Ga 4p": 0.76, "Al 3p": 0.52}}, "ground_state": {"method": "r²SCAN", "program": "our DFT code", "energy_above_hull_meV_per_atom": 14, "magnetic_order": "ferromagnetic", "kind_of_order_is_decided_in_this_method": false}, "notes_on_the_results": {"notes": ["Within 1.5 eV of the Fermi level the density of states, per eV and atom and averaged over about 0.1 eV, is highest (1.26) at −0.35 eV. It stays above half of that from −0.83 to −0.18 eV. Within 1.5 eV of the Fermi level it is lowest (0.29) at +1.10 eV.", "The remaining notes are on the crystal's structure and ground state.", "The magnetic order is undecided, since the lowest states are too close to rank with confidence. DFT often gives a metal weak moments that the real one lacks, so this one's may not be real."]}, "run_times": {"this_property": ["Our DFT code, r²SCAN single point with density of states, 6 runs (16 atoms, 10×10×10 k-mesh for the density of states, spin-polarised): from 71 s (5×5×5 k-mesh) to 3.1 min (8×8×8 k-mesh) on 16 vCPUs, summing to 11 min.", "Of these, the runs added for the analysis of the shells (methods run: r²SCAN) used 79 vCPU-minutes.", "Of these, the runs added for the analysis of the Fermi level (methods run: r²SCAN) used 1.7 vCPU-hours.", "A calculation may also rest on runs that weren't added for it."]}}